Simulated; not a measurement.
{"formula": "TaMnP", "space_group": "Pnma", "property": "phonon spectrum", "method": {"name": "harmonic phonons by finite displacements in r²SCAN", "program": "The DFT code for the forces and phonopy 4.13 for the interpolation, with our own scripts for the force constants and sums", "known_error": "In our tests on crystals that r²SCAN makes magnetic metals, the highest optical frequency at Γ, without any longitudinal shift, was typically 4% from the measured one and at worst 19% (12 crystals), but it gave a stable ferromagnet (hcp Co) a large imaginary mode in two programs."}, "notes": ["The force constants are from frozen waves at 9 distinct wavevectors, on a superlattice that is at least 13 Å across.", "The electrons are smeared by 0.15 eV, which weakens any anomaly that comes from the Fermi surface.", "The sums over the modes are given whether or not the crystal survives to each temperature, and leave out anharmonicity, thermal expansion, the electrons' part and the spins' part.", "The k-points can move a metal's low modes far: in our tests a denser mesh raised one by half in one metal, and made a large imaginary one real in another.", "An instability that the Fermi surface causes between the calculated wavevectors could be missed, as could a weak one to a uniform strain.", "The Debye temperature is that of a Debye spectrum with the same mean frequency, and can lie far from the usual one, which rests on the sound waves.", "The dispersion's lines are in the reciprocal axes of the conventional cell, and run from Γ up to the wave that doubles the primitive cell. A point with * is interpolated, which is least sure for the lowest branches, and can make a real mode imaginary.", "Wavevectors q are in the reciprocal axes of the conventional cell.", "The values leave out spin–orbit coupling.", "The remaining notes are on the crystal's structure and ground state.", "r²SCAN can give a metal moments that are too large, or that the real one lacks, and can choose the wrong order."], "values": {"has_imaginary_modes": false, "highest_frequency_cm-1": 425, "optical_frequencies_at_gamma_cm-1": [106, 109, 120, 121, 122, 122, 123, 134, 151, 167, 186, 194, 208, 213, 214, 228, 230, 252, 258, 261, 266, 342, 349, 358, 386, 386, 386, 387, 388, 390, 400, 402, 409], "frequencies_at_zone_boundary_cm-1": {"q = (0, 0, 1/2)": [69, 69, 75, 75, 102, 102, 121, 121, 126, 126, 133, 133, 173, 173, 201, 201, 211, 211, 220, 220, 248, 248, 264, 264, 354, 354, 373, 373, 385, 385, 388, 388, 396, 396, 403, 403], "q = (1/2, 0, 0)": [80, 80, 90, 90, 114, 114, 118, 118, 125, 125, 141, 141, 168, 168, 192, 192, 219, 219, 229, 229, 260, 260, 266, 266, 352, 352, 364, 364, 380, 380, 387, 387, 395, 395, 408, 408], "q = (1/2, 0, 1/2)": [93, 93, 98, 98, 106, 106, 113, 113, 126, 126, 138, 138, 165, 165, 189, 189, 224, 224, 236, 236, 242, 242, 262, 262, 356, 356, 373, 373, 384, 384, 388, 388, 394, 394, 401, 401], "q = (1/2, 1/2, 0)": [96, 96, 96, 96, 124, 124, 124, 124, 134, 134, 134, 134, 176, 176, 176, 176, 228, 228, 228, 228, 251, 251, 251, 251, 356, 356, 356, 356, 384, 384, 384, 384, 422, 422, 422, 422], "q = (1/2, 1/2, 1/2)": [97, 97, 97, 97, 126, 126, 126, 126, 132, 132, 132, 132, 178, 178, 178, 178, 228, 228, 228, 228, 251, 251, 251, 251, 357, 357, 357, 357, 385, 385, 385, 385, 420, 420, 420, 420], "q = (0, 1/2, 0)": [102, 102, 104, 104, 124, 124, 127, 127, 134, 134, 141, 141, 157, 157, 193, 193, 222, 222, 231, 231, 246, 246, 260, 260, 352, 352, 359, 359, 383, 383, 389, 389, 420, 420, 425, 425], "q = (0, 1/2, 1/2)": [104, 104, 106, 106, 126, 126, 126, 126, 133, 133, 135, 135, 167, 167, 201, 201, 227, 227, 231, 231, 234, 234, 260, 260, 353, 353, 359, 359, 386, 386, 392, 392, 417, 417, 423, 423]}, "dispersion_cm-1": {"(ζ, 0, 0)": {"ζ = 0": [0, 0, 0, 106, 109, 120, 121, 122, 122, 123, 134, 151, 167, 186, 194, 208, 213, 214, 228, 230, 252, 258, 261, 266, 342, 349, 358, 386, 386, 386, 387, 388, 390, 400, 402, 409], "ζ = 1/4*": [43, 52, 74, 106, 110, 113, 116, 117, 123, 127, 138, 148, 167, 176, 189, 207, 212, 222, 227, 229, 254, 262, 262, 266, 345, 350, 363, 376, 378, 386, 386, 390, 390, 400, 405, 408], "ζ = 1/2": [80, 80, 90, 90, 114, 114, 118, 118, 125, 125, 141, 141, 168, 168, 192, 192, 219, 219, 229, 229, 260, 260, 266, 266, 352, 352, 364, 364, 380, 380, 387, 387, 395, 395, 408, 408]}, "(0, ζ, 0)": {"ζ = 0": [0, 0, 0, 106, 109, 120, 121, 122, 122, 123, 134, 151, 167, 186, 194, 208, 213, 214, 228, 230, 252, 258, 261, 266, 342, 349, 358, 386, 386, 386, 387, 388, 390, 400, 402, 409], "ζ = 1/4*": [81, 86, 105, 108, 116, 116, 123, 124, 129, 131, 133, 141, 170, 188, 192, 194, 211, 215, 225, 248, 249, 249, 253, 263, 346, 349, 356, 376, 378, 383, 388, 395, 405, 409, 411, 414], "ζ = 1/2": [102, 102, 104, 104, 124, 124, 127, 127, 134, 134, 141, 141, 157, 157, 193, 193, 222, 222, 231, 231, 246, 246, 260, 260, 352, 352, 359, 359, 383, 383, 389, 389, 420, 420, 425, 425]}, "(0, 0, ζ)": {"ζ = 0": [0, 0, 0, 106, 109, 120, 121, 122, 122, 123, 134, 151, 167, 186, 194, 208, 213, 214, 228, 230, 252, 258, 261, 266, 342, 349, 358, 386, 386, 386, 387, 388, 390, 400, 402, 409], "ζ = 1/4*": [36, 39, 56, 95, 99, 120, 122, 122, 124, 125, 133, 143, 167, 182, 196, 207, 211, 213, 221, 236, 237, 258, 259, 267, 347, 358, 358, 383, 385, 386, 386, 391, 395, 396, 400, 408], "ζ = 1/2": [69, 69, 75, 75, 102, 102, 121, 121, 126, 126, 133, 133, 173, 173, 201, 201, 211, 211, 220, 220, 248, 248, 264, 264, 354, 354, 373, 373, 385, 385, 388, 388, 396, 396, 403, 403]}}, "density_of_states": {"bin_width_cm-1": 25, "percent_of_modes": [0, 0, 1, 5, 15, 12, 3, 7, 6, 9, 7, 0, 0, 1, 10, 13, 10]}, "mean_frequency_cm-1": 240, "mean_frequency_by_element_cm-1": {"Ta": 128, "Mn": 238, "P": 354}, "debye_temperature_of_the_mean_frequency_K": 460, "widest_gap_cm-1": 75, "branch_groups": [{"branches": 24, "range_cm-1": [0, 267], "kinetic_energy_percent": {"Ta": 49, "Mn": 44}}, {"branches": 12, "range_cm-1": [342, 425], "kinetic_energy_percent": {"P": 85, "Mn": 13}}], "zero_point_energy_meV_per_atom": 44.6, "vibrational_free_energy_meV_per_atom": {"50 K": 44, "100 K": 42, "200 K": 29, "298 K": 7, "600 K": -103, "1000 K": -306}, "vibrational_entropy_J_per_K_mol_atoms": {"50 K": 1.7, "100 K": 7.1, "200 K": 17.8, "298 K": 26.1, "600 K": 42.3, "1000 K": 54.8}, "isochoric_heat_capacity_J_per_K_mol_atoms": {"50 K": 4.4, "100 K": 11.5, "200 K": 19.2, "298 K": 21.9, "600 K": 24.1, "1000 K": 24.6}, "isochoric_specific_heat_at_298_K_J_per_g_K": 0.247, "mean_on_site_force_constant_N_per_m": {"Ta": 202, "Mn": 199, "P": 239}, "rms_displacement_along_one_axis_at_298_K_Å": {"Ta": 0.058, "Mn": 0.06, "P": 0.059}, "rms_displacement_along_one_axis_at_0_K_Å": {"Ta": 0.028, "Mn": 0.038, "P": 0.042}, "rms_displacement_by_axis_at_298_K_Å": {"Ta": {"a": 0.056, "b": 0.061, "c": 0.056}, "Mn": {"a": 0.058, "b": 0.065, "c": 0.057}, "P": {"a": 0.059, "b": 0.057, "c": 0.062}}}, "structure": {"cell": {"a": 6.187, "b": 3.489, "c": 7.361}, "sites": [["Ta", "4c", 0.033, 0.25, 0.1664], ["Mn", "4c", 0.1398, 0.25, 0.5614], ["P", "4c", 0.2676, 0.25, 0.8673]], "relaxed_in": "r²SCAN", "starting_structure": "a calculated one from the Materials Project"}, "ground_state": {"method": "r²SCAN", "program": "dft", "energy_above_hull_meV_per_atom": 0, "magnetic_order": "antiferromagnetic"}, "notes_on_the_results": {"notes": ["The zone's boundary is listed only where a wave doubles the cell. The softest mode there has 74% of its kinetic energy on Ta and 16% on Mn, and moves the atoms mostly along a. Ta moves furthest.", "The forces are those of its calculated antiferromagnetic order at 0 K."]}, "run_times": {"this_property": ["r²SCAN single point, 69 runs (spin-polarised): from 36 s (12 atoms, 720 k-points) to 6.2 min (48 atoms, 180 k-points) on 16 vCPUs (AMD EPYC), summing to 3.7 h.", "phonopy, phonon spectrum and thermal properties from given force constants (12 atoms): 2 s on 4 vCPUs (Intel Xeon).", "phonopy, phonon density of states from given force constants (12 atoms): 2 s on 4 vCPUs (Intel Xeon).", "phonopy, phonon dispersion from given force constants (12 atoms): 2 s on 4 vCPUs (Intel Xeon).", "Together these used 60 vCPU-hours."]}}